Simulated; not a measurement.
{"series": "Core levels after adsorption of Mo(NtBu)2(NMe2)2 on hydroxylated crystalline oxides", "what_changes": "the oxide", "about": "These values are gathered from the members' own records, and the series may have further members that aren't given here. A pair of members is compared in the methods that have both. The methods disagree on it if two put it in opposite orders, each by more than any stated margin, and it's otherwise too close to tell if one is within that margin. Signs are counted likewise. A percentage is null where the mean size is within the margin. Agreement between methods doesn't show that they're right.", "quantities": [{"quantity": "Mo 3d5/2 binding energy from the clean face's vacuum level, in eV", "methods_and_checks": ["Plane-wave PAW DFT in VASP 6.6.1, as the difference of total energies with and without a core hole, corrected on a surface for the hole's periodic images. Each functional takes the same structure, which r²SCAN+rVV10 in our DFT code relaxed, mostly from a learned potential's proposal. Each element's binding energies are tied to one measured line, so the functionals' agreement on their size shows little, and it's their changes between members that test them. The runs have a frozen core, and on our test molecules r²SCAN's 2p shifts of Al, Si, P and S were on average 6 to 7% larger than all-electron PySCF's, by up to 0.6 eV, and some metals' were off by as large a share or more. A small shift whose initial- and final-state parts nearly cancel can be off by a larger one. A member with unlike atoms of an element gives the sort that its note names. Unless the quantity names an element, that atom can be of another element from one member to the next, as the one that binds comes first. Outside metals each face has its own zero, its vacuum level, so a change of binding energy between faces includes that of their potentials, and spectra wouldn't show it as it stands. Members can differ in their site and coverage, and their own records have the known errors."], "members": [{"member": "hydroxylated α-Al₂O₃(0001), with 15.3 bridging OH per nm²", "note": "3d5/2 of Mo in Mo(NtBu)2(NMe2)2 (which has no bond to the surface), bonded to 4 N; its sort is unchecked against measurements", "r²SCAN": 234.58, "HSE06": 235.16, "PBEsol": 234.21}, {"member": "α-cristobalite SiO₂(101) with 4.9 single silanols per nm²", "note": "3d5/2 of Mo in Mo(NtBu)2(NMe2)2 (which has no bond to the surface), bonded to 4 N; its sort is unchecked against measurements", "r²SCAN": 236.04, "HSE06": 236.63, "PBEsol": 235.68}, {"member": "hydroxylated monoclinic HfO₂(-111), with 2.3 terminal OH and 2.3 bridging OH per nm²", "note": "3d5/2 of Mo in Mo(NtBu)2(NMe2)2, bonded to 4 N, and to 2 O of the surface; its sort is unchecked against measurements", "r²SCAN": 235.37, "HSE06": 235.92, "PBEsol": 235.03}], "agreement": {"margin": 0.1, "all methods": {"on_each_member's_sign": {"agree": 3, "disagree": 0}, "on_each_pair's_order": {"agree": 3, "disagree": 0}}, "HSE06 against r²SCAN": {"on_each_member's_sign": {"agree": 3, "disagree": 0}, "on_each_pair's_order": {"agree": 3, "disagree": 0}, "mean_difference": 0.573, "mean_absolute_difference_as_percent_of_the_mean_size": 0.2, "mean_absolute_difference_in_changes_between_members_as_percent_of_their_mean_size": 2.7}, "PBEsol against r²SCAN": {"on_each_member's_sign": {"agree": 3, "disagree": 0}, "on_each_pair's_order": {"agree": 3, "disagree": 0}, "mean_difference": -0.357, "mean_absolute_difference_as_percent_of_the_mean_size": 0.2, "mean_absolute_difference_in_changes_between_members_as_percent_of_their_mean_size": 2.1}}}, {"quantity": "shift from free Mo(NtBu)2(NMe2)2's Mo bonded to 4 N, in eV", "methods_and_checks": ["Plane-wave PAW DFT in VASP 6.6.1, as the difference of total energies with and without a core hole, corrected on a surface for the hole's periodic images. Each functional takes the same structure, which r²SCAN+rVV10 in our DFT code relaxed, mostly from a learned potential's proposal. Each element's binding energies are tied to one measured line, so the functionals' agreement on their size shows little, and it's their changes between members that test them. The runs have a frozen core, and on our test molecules r²SCAN's 2p shifts of Al, Si, P and S were on average 6 to 7% larger than all-electron PySCF's, by up to 0.6 eV, and some metals' were off by as large a share or more. A small shift whose initial- and final-state parts nearly cancel can be off by a larger one. A member with unlike atoms of an element gives the sort that its note names. Unless the quantity names an element, that atom can be of another element from one member to the next, as the one that binds comes first. Outside metals each face has its own zero, its vacuum level, so a change of binding energy between faces includes that of their potentials, and spectra wouldn't show it as it stands. Members can differ in their site and coverage, and their own records have the known errors."], "members": [{"member": "hydroxylated α-Al₂O₃(0001), with 15.3 bridging OH per nm²", "note": "3d5/2 of Mo in Mo(NtBu)2(NMe2)2 (which has no bond to the surface), bonded to 4 N; counted from free Mo(NtBu)2(NMe2)2's Mo bonded to 4 N; its sort is unchecked against measurements", "r²SCAN": -0.59, "HSE06": -0.6, "PBEsol": -0.63}, {"member": "α-cristobalite SiO₂(101) with 4.9 single silanols per nm²", "note": "3d5/2 of Mo in Mo(NtBu)2(NMe2)2 (which has no bond to the surface), bonded to 4 N; counted from free Mo(NtBu)2(NMe2)2's Mo bonded to 4 N; its sort is unchecked against measurements", "r²SCAN": 0.86, "HSE06": 0.87, "PBEsol": 0.85}, {"member": "hydroxylated monoclinic HfO₂(-111), with 2.3 terminal OH and 2.3 bridging OH per nm²", "note": "3d5/2 of Mo in Mo(NtBu)2(NMe2)2, bonded to 4 N, and to 2 O of the surface; counted from free Mo(NtBu)2(NMe2)2's Mo bonded to 4 N; its sort is unchecked against measurements", "r²SCAN": 0.2, "HSE06": 0.17, "PBEsol": 0.19}], "agreement": {"margin": 0.1, "all methods": {"on_each_member's_sign": {"agree": 3, "disagree": 0}, "on_each_pair's_order": {"agree": 3, "disagree": 0}}, "HSE06 against r²SCAN": {"on_each_member's_sign": {"agree": 3, "disagree": 0}, "on_each_pair's_order": {"agree": 3, "disagree": 0}, "mean_difference": -0.01, "mean_absolute_difference_as_percent_of_the_mean_size": 3.0, "mean_absolute_difference_in_changes_between_members_as_percent_of_their_mean_size": 2.8}, "PBEsol against r²SCAN": {"on_each_member's_sign": {"agree": 3, "disagree": 0}, "on_each_pair's_order": {"agree": 3, "disagree": 0}, "mean_difference": -0.02, "mean_absolute_difference_as_percent_of_the_mean_size": 3.6, "mean_absolute_difference_in_changes_between_members_as_percent_of_their_mean_size": 2.1}}}, {"quantity": "N 1s binding energy from the clean face's vacuum level, in eV", "methods_and_checks": ["Plane-wave PAW DFT in VASP 6.6.1, as the difference of total energies with and without a core hole, corrected on a surface for the hole's periodic images. Each functional takes the same structure, which r²SCAN+rVV10 in our DFT code relaxed, mostly from a learned potential's proposal. Each element's binding energies are tied to one measured line, so the functionals' agreement on their size shows little, and it's their changes between members that test them. The runs have a frozen core, and on our test molecules r²SCAN's 2p shifts of Al, Si, P and S were on average 6 to 7% larger than all-electron PySCF's, by up to 0.6 eV, and some metals' were off by as large a share or more. A small shift whose initial- and final-state parts nearly cancel can be off by a larger one. A member with unlike atoms of an element gives the sort that its note names. Unless the quantity names an element, that atom can be of another element from one member to the next, as the one that binds comes first. Outside metals each face has its own zero, its vacuum level, so a change of binding energy between faces includes that of their potentials, and spectra wouldn't show it as it stands. Members can differ in their site and coverage, and their own records have the known errors."], "members": [{"member": "hydroxylated α-Al₂O₃(0001), with 15.3 bridging OH per nm²", "note": "1s of N in Mo(NtBu)2(NMe2)2 (which has no bond to the surface), bonded to 2 C and Mo; its sort is unchecked against measurements", "r²SCAN": 402.4, "HSE06": 402.44, "PBEsol": 402.55}, {"member": "α-cristobalite SiO₂(101) with 4.9 single silanols per nm²", "note": "1s of N in Mo(NtBu)2(NMe2)2 (which has no bond to the surface), bonded to 2 C and Mo; its sort is unchecked against measurements", "r²SCAN": 403.92, "HSE06": 403.98, "PBEsol": 404.08}, {"member": "hydroxylated monoclinic HfO₂(-111), with 2.3 terminal OH and 2.3 bridging OH per nm²", "note": "1s of N in Mo(NtBu)2(NMe2)2, bonded to 2 C and Mo, and to Hf of the surface; its sort is unchecked against measurements", "r²SCAN": 402.79, "HSE06": 402.87, "PBEsol": 402.98}], "agreement": {"margin": 0.1, "all methods": {"on_each_member's_sign": {"agree": 3, "disagree": 0}, "on_each_pair's_order": {"agree": 3, "disagree": 0}}, "HSE06 against r²SCAN": {"on_each_member's_sign": {"agree": 3, "disagree": 0}, "on_each_pair's_order": {"agree": 3, "disagree": 0}, "mean_difference": 0.06, "mean_absolute_difference_as_percent_of_the_mean_size": 0.0, "mean_absolute_difference_in_changes_between_members_as_percent_of_their_mean_size": 2.6}, "PBEsol against r²SCAN": {"on_each_member's_sign": {"agree": 3, "disagree": 0}, "on_each_pair's_order": {"agree": 3, "disagree": 0}, "mean_difference": 0.167, "mean_absolute_difference_as_percent_of_the_mean_size": 0.0, "mean_absolute_difference_in_changes_between_members_as_percent_of_their_mean_size": 2.6}}}, {"quantity": "shift from free Mo(NtBu)2(NMe2)2's N bonded to 2 C and Mo, in eV", "methods_and_checks": ["Plane-wave PAW DFT in VASP 6.6.1, as the difference of total energies with and without a core hole, corrected on a surface for the hole's periodic images. Each functional takes the same structure, which r²SCAN+rVV10 in our DFT code relaxed, mostly from a learned potential's proposal. Each element's binding energies are tied to one measured line, so the functionals' agreement on their size shows little, and it's their changes between members that test them. The runs have a frozen core, and on our test molecules r²SCAN's 2p shifts of Al, Si, P and S were on average 6 to 7% larger than all-electron PySCF's, by up to 0.6 eV, and some metals' were off by as large a share or more. A small shift whose initial- and final-state parts nearly cancel can be off by a larger one. A member with unlike atoms of an element gives the sort that its note names. Unless the quantity names an element, that atom can be of another element from one member to the next, as the one that binds comes first. Outside metals each face has its own zero, its vacuum level, so a change of binding energy between faces includes that of their potentials, and spectra wouldn't show it as it stands. Members can differ in their site and coverage, and their own records have the known errors."], "members": [{"member": "hydroxylated α-Al₂O₃(0001), with 15.3 bridging OH per nm²", "note": "1s of N in Mo(NtBu)2(NMe2)2 (which has no bond to the surface), bonded to 2 C and Mo; counted from free Mo(NtBu)2(NMe2)2's N bonded to 2 C and Mo; its sort is unchecked against measurements", "r²SCAN": -0.66, "HSE06": -0.68, "PBEsol": -0.7}, {"member": "α-cristobalite SiO₂(101) with 4.9 single silanols per nm²", "note": "1s of N in Mo(NtBu)2(NMe2)2 (which has no bond to the surface), bonded to 2 C and Mo; counted from free Mo(NtBu)2(NMe2)2's N bonded to 2 C and Mo; its sort is unchecked against measurements", "r²SCAN": 0.86, "HSE06": 0.85, "PBEsol": 0.84}, {"member": "hydroxylated monoclinic HfO₂(-111), with 2.3 terminal OH and 2.3 bridging OH per nm²", "note": "1s of N in Mo(NtBu)2(NMe2)2, bonded to 2 C and Mo, and to Hf of the surface; counted from free Mo(NtBu)2(NMe2)2's N bonded to 2 C and Mo; its sort is unchecked against measurements", "r²SCAN": -0.27, "HSE06": -0.25, "PBEsol": -0.27}], "agreement": {"margin": 0.1, "all methods": {"on_each_member's_sign": {"agree": 3, "disagree": 0}, "on_each_pair's_order": {"agree": 3, "disagree": 0}}, "HSE06 against r²SCAN": {"on_each_member's_sign": {"agree": 3, "disagree": 0}, "on_each_pair's_order": {"agree": 3, "disagree": 0}, "mean_difference": -0.00333, "mean_absolute_difference_as_percent_of_the_mean_size": 2.8, "mean_absolute_difference_in_changes_between_members_as_percent_of_their_mean_size": 2.6}, "PBEsol against r²SCAN": {"on_each_member's_sign": {"agree": 3, "disagree": 0}, "on_each_pair's_order": {"agree": 3, "disagree": 0}, "mean_difference": -0.02, "mean_absolute_difference_as_percent_of_the_mean_size": 3.4, "mean_absolute_difference_in_changes_between_members_as_percent_of_their_mean_size": 2.6}}}, {"quantity": "C 1s binding energy from the clean face's vacuum level, in eV", "methods_and_checks": ["Plane-wave PAW DFT in VASP 6.6.1, as the difference of total energies with and without a core hole, corrected on a surface for the hole's periodic images. Each functional takes the same structure, which r²SCAN+rVV10 in our DFT code relaxed, mostly from a learned potential's proposal. Each element's binding energies are tied to one measured line, so the functionals' agreement on their size shows little, and it's their changes between members that test them. The runs have a frozen core, and on our test molecules r²SCAN's 2p shifts of Al, Si, P and S were on average 6 to 7% larger than all-electron PySCF's, by up to 0.6 eV, and some metals' were off by as large a share or more. A small shift whose initial- and final-state parts nearly cancel can be off by a larger one. A member with unlike atoms of an element gives the sort that its note names. Unless the quantity names an element, that atom can be of another element from one member to the next, as the one that binds comes first. Outside metals each face has its own zero, its vacuum level, so a change of binding energy between faces includes that of their potentials, and spectra wouldn't show it as it stands. Members can differ in their site and coverage, and their own records have the known errors."], "members": [{"member": "hydroxylated α-Al₂O₃(0001), with 15.3 bridging OH per nm²", "note": "1s of C in Mo(NtBu)2(NMe2)2 (which has no bond to the surface), bonded to 3 H and N; its sort is unchecked against measurements", "r²SCAN": 289.89, "HSE06": 289.91, "PBEsol": 289.82}, {"member": "α-cristobalite SiO₂(101) with 4.9 single silanols per nm²", "note": "1s of C in Mo(NtBu)2(NMe2)2 (which has no bond to the surface), bonded to 3 H and N; its sort is unchecked against measurements", "r²SCAN": 291.24, "HSE06": 291.27, "PBEsol": 291.17}, {"member": "hydroxylated monoclinic HfO₂(-111), with 2.3 terminal OH and 2.3 bridging OH per nm²", "note": "1s of C in Mo(NtBu)2(NMe2)2, bonded to 3 H and N; its sort is unchecked against measurements", "r²SCAN": 289.88, "HSE06": 289.9, "PBEsol": 289.84}], "agreement": {"margin": 0.1, "all methods": {"on_each_member's_sign": {"agree": 3, "disagree": 0}, "on_each_pair's_order": {"agree": 2, "disagree": 0, "too_close_to_tell": 1}}, "HSE06 against r²SCAN": {"on_each_member's_sign": {"agree": 3, "disagree": 0}, "on_each_pair's_order": {"agree": 2, "disagree": 0, "too_close_to_tell": 1}, "mean_difference": 0.0233, "mean_absolute_difference_as_percent_of_the_mean_size": 0.0, "mean_absolute_difference_in_changes_between_members_as_percent_of_their_mean_size": 0.7}, "PBEsol against r²SCAN": {"on_each_member's_sign": {"agree": 3, "disagree": 0}, "on_each_pair's_order": {"agree": 2, "disagree": 0, "too_close_to_tell": 1}, "mean_difference": -0.06, "mean_absolute_difference_as_percent_of_the_mean_size": 0.0, "mean_absolute_difference_in_changes_between_members_as_percent_of_their_mean_size": 2.2}}}, {"quantity": "shift from free Mo(NtBu)2(NMe2)2's C bonded to 3 H and N, in eV", "methods_and_checks": ["Plane-wave PAW DFT in VASP 6.6.1, as the difference of total energies with and without a core hole, corrected on a surface for the hole's periodic images. Each functional takes the same structure, which r²SCAN+rVV10 in our DFT code relaxed, mostly from a learned potential's proposal. Each element's binding energies are tied to one measured line, so the functionals' agreement on their size shows little, and it's their changes between members that test them. The runs have a frozen core, and on our test molecules r²SCAN's 2p shifts of Al, Si, P and S were on average 6 to 7% larger than all-electron PySCF's, by up to 0.6 eV, and some metals' were off by as large a share or more. A small shift whose initial- and final-state parts nearly cancel can be off by a larger one. A member with unlike atoms of an element gives the sort that its note names. Unless the quantity names an element, that atom can be of another element from one member to the next, as the one that binds comes first. Outside metals each face has its own zero, its vacuum level, so a change of binding energy between faces includes that of their potentials, and spectra wouldn't show it as it stands. Members can differ in their site and coverage, and their own records have the known errors."], "members": [{"member": "hydroxylated α-Al₂O₃(0001), with 15.3 bridging OH per nm²", "note": "1s of C in Mo(NtBu)2(NMe2)2 (which has no bond to the surface), bonded to 3 H and N; counted from free Mo(NtBu)2(NMe2)2's C bonded to 3 H and N; its sort is unchecked against measurements", "r²SCAN": -0.87, "HSE06": -0.87, "PBEsol": -0.92}, {"member": "α-cristobalite SiO₂(101) with 4.9 single silanols per nm²", "note": "1s of C in Mo(NtBu)2(NMe2)2 (which has no bond to the surface), bonded to 3 H and N; counted from free Mo(NtBu)2(NMe2)2's C bonded to 3 H and N; its sort is unchecked against measurements", "r²SCAN": 0.48, "HSE06": 0.49, "PBEsol": 0.44}, {"member": "hydroxylated monoclinic HfO₂(-111), with 2.3 terminal OH and 2.3 bridging OH per nm²", "note": "1s of C in Mo(NtBu)2(NMe2)2, bonded to 3 H and N; counted from free Mo(NtBu)2(NMe2)2's C bonded to 3 H and N; its sort is unchecked against measurements", "r²SCAN": -0.88, "HSE06": -0.87, "PBEsol": -0.9}], "agreement": {"margin": 0.1, "all methods": {"on_each_member's_sign": {"agree": 3, "disagree": 0}, "on_each_pair's_order": {"agree": 2, "disagree": 0, "too_close_to_tell": 1}}, "HSE06 against r²SCAN": {"on_each_member's_sign": {"agree": 3, "disagree": 0}, "on_each_pair's_order": {"agree": 2, "disagree": 0, "too_close_to_tell": 1}, "mean_difference": 0.00667, "mean_absolute_difference_as_percent_of_the_mean_size": 0.9, "mean_absolute_difference_in_changes_between_members_as_percent_of_their_mean_size": 0.7}, "PBEsol against r²SCAN": {"on_each_member's_sign": {"agree": 3, "disagree": 0}, "on_each_pair's_order": {"agree": 2, "disagree": 0, "too_close_to_tell": 1}, "mean_difference": -0.0367, "mean_absolute_difference_as_percent_of_the_mean_size": 4.9, "mean_absolute_difference_in_changes_between_members_as_percent_of_their_mean_size": 2.2}}}, {"quantity": "shift from free Mo(NtBu)2(NMe2)2's N bonded to C and Mo, in eV", "methods_and_checks": ["Plane-wave PAW DFT in VASP 6.6.1, as the difference of total energies with and without a core hole, corrected on a surface for the hole's periodic images. Each functional takes the same structure, which r²SCAN+rVV10 in our DFT code relaxed, mostly from a learned potential's proposal. Each element's binding energies are tied to one measured line, so the functionals' agreement on their size shows little, and it's their changes between members that test them. The runs have a frozen core, and on our test molecules r²SCAN's 2p shifts of Al, Si, P and S were on average 6 to 7% larger than all-electron PySCF's, by up to 0.6 eV, and some metals' were off by as large a share or more. A small shift whose initial- and final-state parts nearly cancel can be off by a larger one. A member with unlike atoms of an element gives the sort that its note names. Unless the quantity names an element, that atom can be of another element from one member to the next, as the one that binds comes first. Outside metals each face has its own zero, its vacuum level, so a change of binding energy between faces includes that of their potentials, and spectra wouldn't show it as it stands. Members can differ in their site and coverage, and their own records have the known errors."], "members": [{"member": "hydroxylated α-Al₂O₃(0001), with 15.3 bridging OH per nm²", "note": "1s of N in Mo(NtBu)2(NMe2)2 (which has no bond to the surface), bonded to C and Mo; counted from free Mo(NtBu)2(NMe2)2's N bonded to C and Mo; its sort is unchecked against measurements", "r²SCAN": -0.61, "HSE06": -0.64, "PBEsol": -0.66}, {"member": "α-cristobalite SiO₂(101) with 4.9 single silanols per nm²", "note": "1s of N in Mo(NtBu)2(NMe2)2 (which has no bond to the surface), bonded to C and Mo; counted from free Mo(NtBu)2(NMe2)2's N bonded to C and Mo; its sort is unchecked against measurements", "r²SCAN": 1.0, "HSE06": 1.01, "PBEsol": 0.96}, {"member": "hydroxylated monoclinic HfO₂(-111), with 2.3 terminal OH and 2.3 bridging OH per nm²", "note": "1s of N in Mo(NtBu)2(NMe2)2, bonded to C and Mo; counted from free Mo(NtBu)2(NMe2)2's N bonded to C and Mo; its sort is unchecked against measurements", "r²SCAN": 0.0, "HSE06": 0.0, "PBEsol": -0.02}], "agreement": {"margin": 0.1, "all methods": {"on_each_member's_sign": {"agree": 2, "disagree": 0, "too_close_to_tell": 1}, "on_each_pair's_order": {"agree": 3, "disagree": 0}}, "HSE06 against r²SCAN": {"on_each_member's_sign": {"agree": 2, "disagree": 0, "too_close_to_tell": 1}, "on_each_pair's_order": {"agree": 3, "disagree": 0}, "mean_difference": -0.00667, "mean_absolute_difference_as_percent_of_the_mean_size": 2.5, "mean_absolute_difference_in_changes_between_members_as_percent_of_their_mean_size": 2.5}, "PBEsol against r²SCAN": {"on_each_member's_sign": {"agree": 2, "disagree": 0, "too_close_to_tell": 1}, "on_each_pair's_order": {"agree": 3, "disagree": 0}, "mean_difference": -0.0367, "mean_absolute_difference_as_percent_of_the_mean_size": 6.8, "mean_absolute_difference_in_changes_between_members_as_percent_of_their_mean_size": 1.9}}}, {"quantity": "shift from free Mo(NtBu)2(NMe2)2's C bonded to N and 3 C, in eV", "methods_and_checks": ["Plane-wave PAW DFT in VASP 6.6.1, as the difference of total energies with and without a core hole, corrected on a surface for the hole's periodic images. Each functional takes the same structure, which r²SCAN+rVV10 in our DFT code relaxed, mostly from a learned potential's proposal. Each element's binding energies are tied to one measured line, so the functionals' agreement on their size shows little, and it's their changes between members that test them. The runs have a frozen core, and on our test molecules r²SCAN's 2p shifts of Al, Si, P and S were on average 6 to 7% larger than all-electron PySCF's, by up to 0.6 eV, and some metals' were off by as large a share or more. A small shift whose initial- and final-state parts nearly cancel can be off by a larger one. A member with unlike atoms of an element gives the sort that its note names. Unless the quantity names an element, that atom can be of another element from one member to the next, as the one that binds comes first. Outside metals each face has its own zero, its vacuum level, so a change of binding energy between faces includes that of their potentials, and spectra wouldn't show it as it stands. Members can differ in their site and coverage, and their own records have the known errors."], "members": [{"member": "hydroxylated α-Al₂O₃(0001), with 15.3 bridging OH per nm²", "note": "1s of C in Mo(NtBu)2(NMe2)2 (which has no bond to the surface), bonded to N and 3 C; counted from free Mo(NtBu)2(NMe2)2's C bonded to N and 3 C; its sort is unchecked against measurements", "r²SCAN": -0.63, "HSE06": -0.63, "PBEsol": -0.67}, {"member": "α-cristobalite SiO₂(101) with 4.9 single silanols per nm²", "note": "1s of C in Mo(NtBu)2(NMe2)2 (which has no bond to the surface), bonded to N and 3 C; counted from free Mo(NtBu)2(NMe2)2's C bonded to N and 3 C; its sort is unchecked against measurements", "r²SCAN": 0.54, "HSE06": 0.54, "PBEsol": 0.51}, {"member": "hydroxylated monoclinic HfO₂(-111), with 2.3 terminal OH and 2.3 bridging OH per nm²", "note": "1s of C in Mo(NtBu)2(NMe2)2, bonded to N and 3 C; counted from free Mo(NtBu)2(NMe2)2's C bonded to N and 3 C; its sort is unchecked against measurements", "r²SCAN": -0.05, "HSE06": -0.06, "PBEsol": -0.09}], "agreement": {"margin": 0.1, "all methods": {"on_each_member's_sign": {"agree": 2, "disagree": 0, "too_close_to_tell": 1}, "on_each_pair's_order": {"agree": 3, "disagree": 0}}, "HSE06 against r²SCAN": {"on_each_member's_sign": {"agree": 2, "disagree": 0, "too_close_to_tell": 1}, "on_each_pair's_order": {"agree": 3, "disagree": 0}, "mean_difference": -0.00333, "mean_absolute_difference_as_percent_of_the_mean_size": 0.8, "mean_absolute_difference_in_changes_between_members_as_percent_of_their_mean_size": 0.9}, "PBEsol against r²SCAN": {"on_each_member's_sign": {"agree": 2, "disagree": 0, "too_close_to_tell": 1}, "on_each_pair's_order": {"agree": 3, "disagree": 0}, "mean_difference": -0.0367, "mean_absolute_difference_as_percent_of_the_mean_size": 9.0, "mean_absolute_difference_in_changes_between_members_as_percent_of_their_mean_size": 0.9}}}, {"quantity": "shift from free Mo(NtBu)2(NMe2)2's C bonded to 3 H and C, in eV", "methods_and_checks": ["Plane-wave PAW DFT in VASP 6.6.1, as the difference of total energies with and without a core hole, corrected on a surface for the hole's periodic images. Each functional takes the same structure, which r²SCAN+rVV10 in our DFT code relaxed, mostly from a learned potential's proposal. Each element's binding energies are tied to one measured line, so the functionals' agreement on their size shows little, and it's their changes between members that test them. The runs have a frozen core, and on our test molecules r²SCAN's 2p shifts of Al, Si, P and S were on average 6 to 7% larger than all-electron PySCF's, by up to 0.6 eV, and some metals' were off by as large a share or more. A small shift whose initial- and final-state parts nearly cancel can be off by a larger one. A member with unlike atoms of an element gives the sort that its note names. Unless the quantity names an element, that atom can be of another element from one member to the next, as the one that binds comes first. Outside metals each face has its own zero, its vacuum level, so a change of binding energy between faces includes that of their potentials, and spectra wouldn't show it as it stands. Members can differ in their site and coverage, and their own records have the known errors."], "members": [{"member": "hydroxylated α-Al₂O₃(0001), with 15.3 bridging OH per nm²", "note": "1s of C in Mo(NtBu)2(NMe2)2 (which has no bond to the surface), bonded to 3 H and C; counted from free Mo(NtBu)2(NMe2)2's C bonded to 3 H and C; its sort is unchecked against measurements", "r²SCAN": -0.75, "HSE06": -0.75, "PBEsol": -0.78}, {"member": "α-cristobalite SiO₂(101) with 4.9 single silanols per nm²", "note": "1s of C in Mo(NtBu)2(NMe2)2 (which has no bond to the surface), bonded to 3 H and C; counted from free Mo(NtBu)2(NMe2)2's C bonded to 3 H and C; its sort is unchecked against measurements", "r²SCAN": 0.59, "HSE06": 0.59, "PBEsol": 0.56}, {"member": "hydroxylated monoclinic HfO₂(-111), with 2.3 terminal OH and 2.3 bridging OH per nm²", "note": "1s of C in Mo(NtBu)2(NMe2)2, bonded to 3 H and C; counted from free Mo(NtBu)2(NMe2)2's C bonded to 3 H and C; its sort is unchecked against measurements", "r²SCAN": -0.09, "HSE06": -0.09, "PBEsol": -0.12}], "agreement": {"margin": 0.1, "all methods": {"on_each_member's_sign": {"agree": 2, "disagree": 0, "too_close_to_tell": 1}, "on_each_pair's_order": {"agree": 3, "disagree": 0}}, "HSE06 against r²SCAN": {"on_each_member's_sign": {"agree": 2, "disagree": 0, "too_close_to_tell": 1}, "on_each_pair's_order": {"agree": 3, "disagree": 0}, "mean_difference": 0.0, "mean_absolute_difference_as_percent_of_the_mean_size": 0.0, "mean_absolute_difference_in_changes_between_members_as_percent_of_their_mean_size": 0.0}, "PBEsol against r²SCAN": {"on_each_member's_sign": {"agree": 2, "disagree": 0, "too_close_to_tell": 1}, "on_each_pair's_order": {"agree": 3, "disagree": 0}, "mean_difference": -0.03, "mean_absolute_difference_as_percent_of_the_mean_size": 6.3, "mean_absolute_difference_in_changes_between_members_as_percent_of_their_mean_size": 0.0}}}]}